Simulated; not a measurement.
{"formula": "Fe2O3", "space_group": "Ia-3", "property": "phonon spectrum", "method": {"name": "harmonic phonons by finite displacements in r²SCAN+U", "program": "The DFT code for the forces and phonopy 4.13 for the interpolation, with our own scripts for the force constants and sums", "known_error": "In our tests of r²SCAN on magnetic insulators, mostly with a U, the highest optical frequency at Γ, without any longitudinal shift, was typically 1% from the measured one and at worst 35% (17 crystals), and the entropy, which lacks the spins' part, up to 22% too low (4)."}, "notes": ["The force constants are from frozen waves at 5 distinct wavevectors, on a superlattice that is at least 16 Å across.", "Its magnetic state has less symmetry than its space group, as has any distortion that comes with it, which can split modes, and where it makes two kinds of one named point, the softer is listed.", "The LO–TO splitting is from Born charges and ε∞ found by perturbation theory with PBEsol+U, on the crystal as relaxed in PBEsol+U, with a U of 3.5 eV on Fe, so the longitudinal modes and the highest frequency are less sure than the rest.", "The sums over the modes are given whether or not the crystal survives to each temperature, and leave out anharmonicity, thermal expansion and the spins' part.", "An instability between the calculated wavevectors could be missed, as could a weak one to a uniform strain.", "The Debye temperature is that of a Debye spectrum with the same mean frequency, and can lie far from the usual one, which rests on the sound waves.", "The dispersion's lines are in the reciprocal axes of the conventional cell, and run from Γ up to the wave that doubles the primitive cell. A point with * is interpolated, which is least sure for the lowest branches, and can make a real mode imaginary. At ζ = 0 the longitudinal modes have their shift for that direction. The moments make some equivalent directions unlike. Each line is only one of those, and its indices don't say which. Only the lowest and the highest modes are listed, and … stands for the rest.", "The remaining notes are on the crystal's structure and ground state.", "A real form can lie above another if it is made at high pressure or temperature. DFT can also misrank two forms, as r²SCAN puts rutile above anatase, and hcp Co above bcc.", "In our tests on oxides, the gap in r²SCAN with a U missed measured ones by 0.5 eV on average, and was about as often too wide as too narrow.", "r²SCAN+U can choose the wrong magnetic order, or give one to a crystal that really has none."], "caution": "The crystal's structure or ground state is in some doubt; see the notes after the results.", "structure": {"cell": {"a": 9.422}, "sites": [["Fe", "8a", 0, 0, 0], ["Fe", "24d", 0.284, 0, 0.25], ["O", "48e", 0.0944, 0.1424, 0.6314]], "relaxed_in": "r²SCAN+U (U = 2.5 eV on Fe)", "starting_structure": "a calculated one from the Materials Project"}, "values": {"has_imaginary_modes": false, "highest_frequency_cm-1": 669, "optical_frequencies_at_gamma_cm-1": [143, 143, 144, 148, 156, 156, 159, 160, 164, 166, 167, 169, 169, 174, 174, 175, 199, 199, 202, 206, 208, 208, 208, 210, 213, 232, 232, 236, 236, 236, 272, 272, 273, 274, 276, 276, 277, 280, 282, 290, 291, 292, 301, 301, 304, 306, 308, 308, 309, 315, 317, 317, 319, 321, 322, 323, 335, 336, 344, 349, 350, 357, 364, 364, 365, 372, 374, 378, 378, 383, 383, 385, 387, 388, 401, 405, 412, 415, 422, 423, 428, 436, 452, 454, 456, 476, 476, 478, 479, 479, 483, 484, 514, 514, 515, 518, 528, 534, 536, 555, 557, 562, 564, 565, 567, 568, 610, 621, 622, 624, 632, 635, 644, 647, 662, 662, 663], "frequencies_at_zone_boundary_cm-1": {"N": [94, 94, 100, 100, 126, 126, 149, 149, 151, 151, 158, 158, 166, 166, 170, 170, 183, 183, 187, 187, 190, 190, 193, 193, 199, 199, 207, 207, 226, 226, 234, 234, 256, 256, 263, 263, 274, 274, 281, 281, 284, 284, 294, 294, 299, 299, 306, 306, 309, 309, 315, 315, 324, 324, 329, 329, 336, 336, 338, 338, 342, 342, 347, 347, 356, 356, 360, 360, 372, 372, 379, 379, 385, 385, 391, 391, 396, 396, 406, 406, 423, 423, 428, 428, 440, 440, 452, 452, 458, 458, 480, 480, 498, 498, 506, 506, 525, 525, 532, 532, 550, 550, 556, 556, 572, 572, 579, 579, 602, 602, 619, 619, 631, 631, 638, 638, 660, 660, 666, 666], "H": [121, 122, 123, 124, 124, 128, 133, 138, 140, 140, 141, 142, 143, 144, 148, 164, 166, 167, 170, 171, 200, 203, 205, 206, 215, 217, 219, 237, 238, 239, 240, 250, 252, 252, 276, 279, 284, 286, 286, 288, 291, 292, 292, 294, 295, 299, 300, 302, 304, 309, 316, 317, 318, 321, 325, 327, 328, 330, 330, 331, 335, 339, 341, 344, 347, 349, 349, 350, 360, 363, 368, 374, 379, 383, 389, 395, 395, 397, 404, 408, 408, 409, 427, 430, 433, 434, 442, 445, 448, 459, 487, 488, 495, 497, 499, 501, 531, 540, 541, 549, 553, 554, 554, 560, 566, 567, 576, 610, 614, 616, 620, 622, 625, 635, 640, 643, 643, 662, 664, 664]}, "dispersion_cm-1": {"(ζ, 0, 0)": {"ζ = 0": [0, 0, 0, 143, 143, 144, 148, 156, 156, 159, 160, 164, 166, 167, 169, 169, 174, 174, "…", 644, 647, 662, 662, 663], "ζ = 1/2*": [72, 73, 132, 133, 133, 135, 140, 141, 143, 148, 153, 156, 157, 159, 166, "…", 646, 652, 656, 663, 668], "ζ = 1": [121, 122, 123, 124, 124, 128, 133, 138, 140, 140, 141, 142, 143, 144, 148, "…", 640, 643, 643, 662, 664, 664]}, "(ζ, ζ, 0)": {"ζ = 0": [0, 0, 0, 143, 143, 144, 148, 156, 156, 159, 160, 164, 166, 167, 169, 169, 174, "…", 644, 647, 662, 663, 663], "ζ = 1/4*": [51, 52, 95, 128, 135, 141, 144, 146, 152, 154, 159, 161, 166, 166, 170, "…", 642, 648, 662, 664, 665], "ζ = 1/2": [94, 94, 100, 100, 127, 127, 149, 149, 152, 152, 156, 156, 165, 165, 172, 172, 182, 182, 188, 188, 189, 189, 194, 194, 199, 199, 206, 206, 225, 225, "…", 621, 621, 630, 630, 637, 637, 661, 661, 664, 664]}, "(ζ, ζ, ζ)": {"ζ = 0": [0, 0, 0, 143, 143, 144, 148, 156, 156, 159, 160, 164, 167, 167, 169, 169, 174, "…", 644, 647, 662, 662, 663], "ζ = 1/2*": [106, 106, 106, 106, 111, 111, 112, 112, 165, 165, 168, 168, 174, 174, 175, 175, 181, 181, 181, 181, 195, 195, 196, 196, 214, 214, 215, 215, 232, 232, 233, 233, "…", 614, 614, 634, 634, 634, 634, 660, 660, 666, 666], "ζ = 1": [121, 122, 123, 124, 124, 128, 133, 138, 140, 140, 141, 142, 143, 144, 148, "…", 640, 643, 643, 662, 664, 664]}}, "density_of_states": {"bin_width_cm-1": 40, "percent_of_modes": [0, 1, 2, 6, 11, 6, 6, 12, 11, 10, 6, 5, 5, 6, 4, 6, 4]}, "mean_frequency_cm-1": 358, "mean_frequency_by_element_cm-1": {"Fe": 246, "O": 433}, "debye_temperature_of_the_mean_frequency_K": 687, "widest_gap_cm-1": 0, "zero_point_energy_meV_per_atom": 66.6, "vibrational_free_energy_meV_per_atom": {"50 K": 67, "100 K": 66, "200 K": 59, "298 K": 45, "600 K": -35, "1000 K": -196}, "vibrational_entropy_J_per_K_mol_atoms": {"50 K": 0.5, "100 K": 3.0, "200 K": 10.4, "298 K": 17.2, "600 K": 32.3, "1000 K": 44.5}, "isochoric_heat_capacity_J_per_K_mol_atoms": {"50 K": 1.5, "100 K": 6.5, "200 K": 15.0, "298 K": 19.2, "600 K": 23.2, "1000 K": 24.3}, "isochoric_specific_heat_at_298_K_J_per_g_K": 0.602, "mean_on_site_force_constant_N_per_m": {"Fe": 235, "O": 194}, "rms_displacement_along_one_axis_at_298_K_Å": {"Fe": 0.064, "O": 0.071}, "rms_displacement_along_one_axis_at_0_K_Å": {"Fe": 0.038, "O": 0.053}}, "measured": ["Measured on Fe2O3 (hematite, R-3c): Debye temperature 660 K (from elastic constants).", "Measured on Fe2O3 (R-3c): Debye temperature 660 K (calorimetric, near 0 K, from T^3 law).", "Measured on Fe2O3 (R-3c): heat capacity 104.97 J/(mol K), or 20.994 J/(K·mol of atoms) (298 K).", "Measured on Fe2O3 (R-3c): heat capacity 104.6 J/(mol K) (298 K).", "Measured on Fe2O3 (α, R-3c): heat capacity 20.76 J/(K·mol of atoms) (298 K).", "Measured: highest zone-centre phonon 635 cm⁻¹ (powder, Raman).", "Measured on Fe2O3 (α, R-3c): standard entropy 87.4 J/(mol K) (298 K).", "Measured on Fe2O3 (hematite, R-3c): standard entropy 90 J/(mol K) (298 K)."], "ground_state": {"method": "r²SCAN+U", "program": "dft", "energy_above_hull_meV_per_atom": 39, "magnetic_order": "antiferromagnetic"}, "notes_on_the_results": {"notes": ["The optical frequencies at Γ are without the shift of the longitudinal modes, which takes none above the highest.", "The zone's boundary is listed only where a wave doubles the cell. The softest mode there has 77% of its kinetic energy on Fe and 23% on O, and moves the atoms mostly across the wavevector. Fe moves furthest.", "The spectrum has no gap wider than 6 cm⁻¹.", "The forces are those of its calculated antiferromagnetic order at 0 K.", "The remaining notes are on the crystal's structure and ground state.", "The crystal lies 39 meV per atom above another structure of this formula, a measured one (COD 2101167) in space group R-3c.", "In its magnetic order, a distortion strains the crystal by up to 0.6% and shifts atoms by up to 0.04 Å, which is averaged out in the structure that is given."]}, "run_times": {"this_property": ["r²SCAN+U single point, 274 runs (spin-polarised): from 80 s (80 atoms, 32 k-points) to 8.3 min (160 atoms, 16 k-points) on 16 vCPUs, summing to 15 h.", "PBEsol+U single point, 2 runs (80 atoms, spin-polarised): 40 s (3×3×3 k-mesh) and 85 s (54 k-points) on 16 vCPUs (AMD EPYC).", "PBEsol+U relaxation (80 atoms, 3×3×3 k-mesh, spin-polarised, 6 steps): 95 s on 16 vCPUs (AMD EPYC).", "PBEsol+U single point with band energies, 2 runs (80 atoms, 54 k-points, spin-polarised): 3.0 min (bands at 33 k-points) and 3.9 min (bands at 49 k-points) on 16 vCPUs (AMD EPYC).", "PBEsol+U DFPT permittivity and Born charges with their ground state (80 atoms, 3×3×3 k-mesh, 4×4×4 k-mesh for the field's response in a reduced basis, spin-polarised): 47 min on 32 vCPUs (Intel Xeon).", "phonopy, phonon spectrum and thermal properties from given force constants (40 atoms): 22 s on 4 vCPUs (Intel Xeon).", "phonopy, phonon density of states from given force constants (40 atoms): 4 s on 4 vCPUs (Intel Xeon).", "phonopy, phonon dispersion from given force constants (40 atoms): 2 s on 4 vCPUs (Intel Xeon).", "Together these used 270 vCPU-hours."]}}